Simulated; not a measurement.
{"formula": "LiPb2GaBr6", "space_group": "R3", "property": "effective masses", "method": {"name": "r²SCAN+rVV10 without spin–orbit coupling or phonons, as the bare bands' conductivity masses, averaged over each edge's carriers at 300 K", "program": "The DFT code and BoltzTraP2 26.3.1", "known_error": "Without spin–orbit coupling, masses in compounds of Tl, Pb, Bi, Po or At can be far off, and in our tests on two lead chalcogenides were about four times the measured ones or more."}, "notes": ["A carrier's mass is the harmonic mean over directions.", "The distance to the next band is the least at one k-point, among the states within 0.1 eV of the edge.", "Spin–orbit coupling on its heavy atoms can change the masses markedly.", "Coordinates of k are in the reciprocal axes of the conventional cell.", "The remaining notes are on the crystal's structure and ground state.", "Without spin–orbit coupling, the gap in r²SCAN+rVV10 of a halide of Tl or Pb is typically about 10% too narrow.", "With spin–orbit coupling a gap in r²SCAN+rVV10 is usually too narrow, so it needn't be nearer the real one than the gap without."], "values": {"electron_mass_mₑ": 1.1, "electron_masses_by_direction_mₑ": {"in the ab plane": 1.1, "along c": 0.93}, "electron_density_of_states_mass_mₑ": 3.4, "effective_density_of_conduction_states_at_300_K_per_cm3": 1.5e+20, "conduction_bottom_at": "zone-boundary point k = (0, 0.5, 1)", "distance_to_the_next_conduction_band_eV": 0.05, "hole_mass_mₑ": 2.5, "hole_masses_by_direction_mₑ": {"in the ab plane": 4.0, "along c": 1.5}, "hole_density_of_states_mass_mₑ": 3.3, "effective_density_of_valence_states_at_300_K_per_cm3": 1.5e+20, "valence_top_at": "zone-boundary point k = (0, 0, 1.5)", "distance_to_the_next_valence_band_eV": 0.85}, "structure": {"cell": {"a": 7.378, "c": 20.359}, "sites": [["Li", "3a", 0, 0, 0], ["Pb", "3a", 0, 0, 0.192], ["Pb", "3a", 0, 0, 0.6829], ["Ga", "3a", 0, 0, 0.4927], ["Br", "9b", 0.0076, 0.7066, 0.0873], ["Br", "9b", 0.0338, 0.3481, 0.5952]], "relaxed_in": "r²SCAN+rVV10", "starting_structure": "a calculated one from the Alexandria database"}, "ground_state": {"method": "r²SCAN+rVV10", "program": "dft", "energy_above_hull_meV_per_atom": 84, "magnetic_order": "none"}, "run_times": {"this_property": ["r²SCAN+rVV10 single point with band energies (10 atoms, 3×3×3 k-mesh, bands at 35 k-points): 20 s on 4 vCPUs (Intel Xeon).", "r²SCAN+rVV10 single point with band energies, 4 runs (10 atoms, 3×3×3 k-mesh): from 7 s (bands at 271 k-points) to 38 s (bands at 320 k-points) on 16 vCPUs, summing to 66 s.", "BoltzTraP2, band interpolation and Boltzmann transport (10 atoms, 4 bands, 532 irreducible k-points): 3 s on 4 vCPUs (AMD EPYC).", "Together these used 19 vCPU-minutes."]}}